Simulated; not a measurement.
{"defect": "a vacancy of O", "passivant": "F", "place": "1.5 Å into the amorphous Al₂O₃ from interface 1, monolayer MoS₂ under amorphous Al₂O₃", "stack": "amorphous Al₂O₃ on monolayer MoS₂", "series": ["the passivants of one O vacancy (at O134, a vacancy of O) in a stack of amorphous Al₂O₃ on monolayer MoS₂, by the passivant"], "model": "The clean cell has 210 atoms and is 12.7 × 11.0 Å in the plane. It repeats 6 Å of monolayer MoS₂ and 13 Å of amorphous Al₂O₃, with no vacuum. The periodic stack alternates unstrained monolayer MoS₂ with amorphous Al₂O₃, whose outermost O atoms are 11 Å apart, across van der Waals gaps. The oxide's faces have 2.9 hydroxyl groups per nm². The oxide was melted and quenched alone, between flat walls, on the learned potential NEP89, and then annealed on the learned potential PET-MAD, while a restraint kept the film from polarising along the normal. This one was chosen from 8 that r²SCAN+rVV10 relaxed, by their energies, gaps, built-in fields and odd coordinations. r²SCAN+rVV10 aged it by keeping whichever of 168 local disturbances lowered it, and relaxed its atoms and its period. It is one model of many possible local structures. The disorder of so small a cell leaves a built-in field of about 0.4 V/nm in the film, in HSE06, which shifts its levels with depth.", "method": "Plane-wave PAW DFT in our DFT code, with waves that fade out about a cutoff of 510 eV and end at 561, the one k-point (¼, ¼, ¼) and 0.01 eV of Gaussian smearing. The meta-GGA r²SCAN and the screened hybrid HSE06 each relaxed all the atoms, at a fixed lattice. In this stack r²SCAN has rVV10 and HSE06 has D3(BJ), and the others have no dispersion. In the model that corrects for periodic images, the sheet has its bulk crystal's permittivities over one layer's spacing, and a further 0.6 Å of vacuum, with smoothed edges, parts it from the insulator on each side. That width was fitted to the far atoms' potentials in 58 charged states of such stacks with glasses, and in five with h-BN. The learned potential PET-MAD, which knows no charge, relaxed 54 starts of the bare defect and 48 with the passivant, and proposed their forms. Rough neutral single points, and then the relaxed states' orbitals, suggested which charges could be stable with the Fermi level between about -0.6 and 3.7 eV on HSE06's scale below. No charge past ±4 was tried, nor past ±2 in a cell that differs from the clean one only by an O atom or an added H. r²SCAN relaxed the likeliest forms, and any that were built by rule, with the charge +2, +1 or 0 when bare and +1 or 0 with the passivant. In each charge that the bare defect or the passivated one held, it also relaxed any new form among the lowest two that another learned potential found from those forms and 32 or more distortions. For the bare and the passivated defect that search had two rounds, whose starts and forms are counted together, repeats included. The second had more and other distortions, and handed up to twice as many forms to r²SCAN. HSE06 relaxed the lowest of them, and further starts. Each charge's lowest state was then solved again with a free spin and a search for lower electronic states. A charge counts only if it stays at the defect, and its periodic images are removed by this study's own solution of Komsa and Pasquarello's model for layered dielectrics. The single points are only of the charges that HSE06 holds. So small a cell can't show a shallow level. A layer's band edges are calculated apart, in the same functional on a k-mesh, and lined up by the potential at its inner atoms. They are the bulk material's, and lack a thin layer's confinement, though a monolayer's are those of the lone sheet. A crystal's have r²SCAN's shift from spin–orbit coupling, which nothing else has, and a glass's lie in the tails of its bands. No energy has vibrations or temperature.", "known_errors": "Against 10 measured activation energies of H₂'s reaction with dangling bonds and of the H's loss, with zero-point terms, HSE06 was 0.35 eV off on average (16% of their size). That missed our marks, but beat predicting no change between like cases. The others' mean misses were: HISS 0.36 eV (17%), r²SCAN 0.39 eV (18%). At the Si and Ge of a channel, its barriers counted from H₂ in the gas were on average 0.33 eV too low (21%), and its energies to free an H atom 0.48 eV too high (18%). Some of the measured barriers count from H₂ dissolved in the oxide, which could move that first error by 0.1 eV (6%) either way. Those are all in Si, SiGe, SiC or SiO₂, and no other material's, passivant's or step's energy was checked. r²SCAN's anharmonic X–H stretches were on average 2.6% from 12 measured ones, some of them on free surfaces. That failed our check, as it did no better between like cases than predicting no change. Against 10 measured levels of dangling bonds at Si and SiC under SiO₂, HSE06 was 0.58 eV off on average (28% of the gap). That failed our check, as it did no better between like cases than predicting no change. On Si its +1/0 levels were on average 0.31 eV too low (28%), and its 0/−1 levels 0.13 eV too high (12%). On SiC those of a C adatom over a second-layer C, which may not be the measured centre, were 2.01 eV too high (62%). Against 46 measured levels of main-group defects in bulk crystals, placed in the middle of such stacks' channels, HSE06 gave a value for 43, and was 0.13 eV off on average (7% of the gap). That missed our marks, but beat predicting no change between like cases. Against 24 measured levels of transition metals placed likewise, HSE06 was 0.18 eV off on average (13% of the gap). That passed our check. Against 9 measured levels in insulators, which are less surely assigned, HSE06 gave a value for 7, and was 0.54 eV off on average (8% of the insulator's calculated gap), mostly too low. That missed our marks, but beat predicting no change between like cases. Against 36 measured valence offsets at insulators, HSE06 was 0.73 eV off on average (36% of their size), mostly too low. That missed our marks, but beat predicting no change between like cases. HSE06's isotropic hyperfine couplings were a median of 22% from 9 measured ones. That missed our marks, but beat predicting no change between like cases. This stack's HSE06 barrier for holes from MoS₂ into amorphous Al₂O₃, as a mean over its interfaces, is 2.48 eV (75%) under one laboratory's measurement, which was probably on sapphire. A 4×4 k-mesh moved r²SCAN's formation energies of seven defects by up to 0.03 eV (about 1%) in a stack on Si that is 12 Å wide, and a Si vacancy's by 0.18 eV (about 5%) in one of 11 Å. The search for forms had one round unless the method says two, and it can miss a lower one, above all in a glass. After one round, a harder search put some charge over 0.1 eV lower in r²SCAN in 18 of 70 random defects, by 0.55 eV on average (19% of those formation energies) and up to 1.3. After two, a third round did so in 8 of 50 others, by 0.47 eV on average (23% of those formation energies) and up to 1.0. A state with fewer than two unpaired electrons had our DFT code's light search for lower electronic states, and its standard one lowered none of 180 such states. In 139 defects, VASP's r²SCAN levels on the same structures differed by 0.02 eV on average (0.8% of the first layer's HSE06 gap). In 73 cases drawn at random, a wider search from another seed found a passivated form over 0.1 eV lower in r²SCAN for 21, by up to 3.44 eV (74% of its binding energy). In 69 cases, VASP's r²SCAN binding energy on the same structures differed by 0.03 eV on average (0.5%).", "notes": ["The lone interstitial: In HSE06's charge −1 it brings the new bonds Al69–O156, Al79–F211 and Al89–F211.", "Bare: In HSE06's charge +2 the stack has rebonded well beyond the defect, and an atom over 5 Å away has moved by over 1 Å. Its energy and levels include that rearrangement.", "Bare: In HSE06's charge +2 the whole sheet has slid along the film, as only so small a cell allows. That is in its energy.", "Bare: No vacancy was annealed. An ionic glass can close up around an ionised one, so charge +2 may reach lower forms, which would raise its levels. In two bulk cells of amorphous IGZO, anneals gained 0.5 to 0.9 eV, though much of that may have been the glass's own ageing.", "Bare: The defect may have further levels in its own layer's wider gap, since a charge whose orbital lies in the bands of monolayer MoS₂ can't be kept on it here.", "Bare: At a level outside the gap of monolayer MoS₂, one of the two charges would in time give its carrier to those bands. It stays at the defect here, since this thin cell's gap is wider or its own atoms hold it.", "With the passivant: Other charges were tried only in r²SCAN, which gave none that HSE06 took up. This cell can't show a shallow level.", "With the passivant: The defect may have further levels in its own layer's wider gap, since a charge whose orbital lies in the bands of monolayer MoS₂ can't be kept on it here.", "Bare: In a separate study, in a cell of twice the area, charge +1 didn't stay at the defect or gave no result, so it may be bound only by the small cell.", "Bare: In HSE06's charge +2 the atoms that have moved or rebonded reach nearly or right across the cell, so that form may need its own periodic images. "], "conventions": "Edges, levels and orbitals count from each functional's own valence edge of monolayer MoS₂, where that layer comes nearest to the bare defect, though a lone interstitial inside that layer counts from the edge at its own place. A built-in field makes that edge vary with depth, which moves any energy that changes the charge. A binding energy is what it takes to remove the passivant, and a reaction energy is negative where passivation gives energy off. An energy at an edge or at mid-gap has the Fermi level there in monolayer MoS₂, and each defect in its lowest held charge. Atoms keep their numbers in the clean stack, added ones follow those, and z runs across the layers. Each near atom is at its periodic image nearest the defect, so a bond may cross the cell's edge. An IAO charge is an atom's charge in our DFT code's intrinsic atomic orbitals.", "band_edges_eV": {"HSE06": {"monolayer MoS₂": {"valence": 0.0, "conduction": 2.12}, "amorphous Al₂O₃": {"valence": -0.61, "conduction": 4.83}}, "HISS": {"monolayer MoS₂": {"valence": 0.0, "conduction": 2.14}, "amorphous Al₂O₃": {"valence": -1.13, "conduction": 5.38}}, "TASK": {"monolayer MoS₂": {"valence": 0.0, "conduction": 1.76}, "amorphous Al₂O₃": {"valence": -0.1, "conduction": 6.02}}, "r²SCAN": {"monolayer MoS₂": {"valence": 0.0, "conduction": 1.73}, "amorphous Al₂O₃": {"valence": -0.09, "conduction": 4.21}}}, "binding_energy_eV": {"against a free F atom": {"with both in charge +1": {"HSE06": 7.51, "HISS": 7.62, "r²SCAN": 7.67}, "at the valence edge": {"HSE06": 4.03, "HISS": 3.86, "r²SCAN": 4.51}, "at mid-gap": {"HSE06": 5.09, "HISS": 4.93, "r²SCAN": 5.37}, "at the conduction edge": {"HSE06": 6.15, "HISS": 6.01, "r²SCAN": 6.24}}, "against interstitial F, as found at one place 5.2 Å into the amorphous Al₂O₃": {"at the valence edge, where HSE06 gives that the charge −1": {"HSE06": 1.13, "r²SCAN": 0.96}, "at mid-gap, where HSE06 gives that the charge −1": {"HSE06": 1.13, "r²SCAN": 0.96}, "at the conduction edge, where HSE06 gives that the charge −1": {"HSE06": 1.13, "r²SCAN": 0.96}}}, "reaction_energy_at_mid-gap_eV": {"exchanging atoms with F₂ molecules": {"HSE06": -4.31, "HISS": -4.29, "r²SCAN": -4.51}, "from HF, giving off 1/2 H₂": {"HSE06": -1.4, "HISS": -1.25, "r²SCAN": -1.69}}, "effect on the gap of monolayer MoS₂": {"bare, it has the charge +2 across the gap, as a fixed charge or an ionised donor; with the passivant, it has the charge +1 across the gap, as a fixed charge or an ionised donor": ["HSE06", "HISS", "r²SCAN"]}, "lowest_held_charges_as_the_Fermi_level_rises_through_that_gap": {"bare": {"HSE06": ["+2"], "HISS": ["+2"], "TASK": ["+2"], "r²SCAN": ["+2"]}, "passivated": {"HSE06": ["+1"], "HISS": ["+1"], "r²SCAN": ["+1"]}}, "charge_transition_levels_eV": {"bare": {"+2/+1, which are never the lowest together in HSE06": {"HSE06": 3.48, "HISS": 3.76, "TASK": 4.24, "r²SCAN": 3.16}, "+2/0": {"HSE06": 2.86, "HISS": 3.12, "TASK": 3.15, "r²SCAN": 2.55}, "+1/0, which are never the lowest together in HSE06": {"HSE06": 2.23, "HISS": 2.48, "TASK": 2.06, "r²SCAN": 1.94}}, "passivated": "No deep level was found."}, "agreement_of_the_functionals": {"spread_of_the_binding_energy_at_mid-gap": "0.44 eV, or 9% of HSE06's binding energy", "all_give_the_reaction_with_the_elements_one_sign": true, "all_give_one_effect_on_the_gap": true}, "bare_at_mid-gap_in_HSE06": [{"charge": "+2", "net_spin_moment_mu_B": 0, "atoms": [{"atom": "Al82", "bonds_angstrom": {"O136": 1.697, "O154": 1.739, "O137": 1.815, "O124": 1.823}, "bond_angles_degrees": [93.6, 97.8, 98.9, 111.6, 118.7, 125.4], "iao_charge": 1.35, "iao_charge_in_the_clean_stack": 1.33}, {"atom": "Al90", "bonds_angstrom": {"O152": 1.706, "O115": 1.745, "O146": 1.827, "O144": 1.96}, "bond_angles_degrees": [92.1, 99.8, 103.9, 112.3, 118.1, 126.2], "iao_charge": 1.38, "iao_charge_in_the_clean_stack": 1.35}, {"atom": "Al88", "bonds_angstrom": {"O140": 1.756, "O127": 1.781, "O167": 1.822, "O124": 1.823}, "bond_angles_degrees": [85.1, 96.6, 103.4, 104.5, 123.6, 147.0], "iao_charge": 1.39, "iao_charge_in_the_clean_stack": 1.33}, {"atom": "Al50", "bonds_angstrom": {"O172": 1.75, "O186": 1.755, "O196": 1.806, "O155": 1.819}, "bond_angles_degrees": [87.7, 100.3, 102.9, 105.6, 116.5, 133.3], "iao_charge": 1.35, "iao_charge_in_the_clean_stack": 1.32}, {"atom": "O120", "bonds_angstrom": {"Al73": 1.744, "Al83": 1.756, "Al80": 2.284}, "bond_angles_degrees": [106.8, 113.0, 125.3], "iao_charge": -0.88, "iao_charge_in_the_clean_stack": -0.86}, {"atom": "Al73", "bonds_angstrom": {"O139": 1.74, "O120": 1.744, "O111": 1.794, "O177": 1.798}, "bond_angles_degrees": [92.3, 99.3, 102.5, 107.8, 119.0, 132.8], "iao_charge": 1.32, "iao_charge_in_the_clean_stack": 1.29}, {"atom": "O144", "bonds_angstrom": {"Al70": 1.831, "Al83": 1.845, "Al90": 1.96}, "bond_angles_degrees": [104.6, 118.5, 136.7], "iao_charge": -0.88, "iao_charge_in_the_clean_stack": -0.91}, {"atom": "O190", "bonds_angstrom": {"Al103": 1.781, "Al97": 1.807, "Al80": 1.914}, "bond_angles_degrees": [93.1, 120.6, 143.6], "iao_charge": -0.9, "iao_charge_in_the_clean_stack": -0.88}], "distances_across_the_defect_angstrom": {"Al82–Al88": 3.23, "Al90–Al88": 4.6, "Al82–Al90": 4.98}, "new_bonds_angstrom": {"Al49–O129": 2.12, "Al58–O141": 2.05, "Al82–O137": 1.81, "Al90–O144": 1.96, "Al99–O135": 1.95}, "broken_bonds_angstrom": {"Al50–O120": 2.59, "Al73–O144": 3.42, "Al73–O190": 2.57, "Al108–O135": 2.5}, "largest_move_of_a_host_atom_angstrom": {"within 5 Å": 1.69, "beyond": 1.7}, "included_correction_for_periodic_images_eV": 0.39}], "passivated_in_HSE06": [{"charge": "+1", "net_spin_moment_mu_B": 0, "atoms": [{"atom": "F211", "bonds_angstrom": {"Al90": 1.795, "Al82": 1.936}, "bond_angles_degrees": [142.0], "iao_charge": -0.51}], "new_bonds_angstrom": {"Al82–O137": 2.12, "Al82–F211": 1.94, "Al90–F211": 1.79, "Al99–O135": 2.01}, "largest_move_of_a_host_atom_angstrom": {"within 5 Å": 0.42, "beyond": 0.51}, "included_correction_for_periodic_images_eV": 0.13, "near_atoms_angstrom": {"F211": [0.0, 0.0, 0.0], "Al90": [-1.09, 1.31, 0.56], "Al82": [0.88, -1.61, 0.61], "O124": [2.48, -0.74, 0.37], "O154": [0.3, -1.44, 2.25], "O115": [-1.13, 1.01, 2.24], "O136": [0.15, -2.76, -0.42], "O152": [-0.52, 2.78, -0.03], "Al88": [2.55, 1.02, 0.78], "O146": [-2.78, 0.79, 0.05], "O140": [1.64, 1.13, 2.28], "Al60": [0.28, 0.15, 3.09], "H205": [-2.97, 0.9, -0.89], "S4": [0.18, -1.62, -3.07], "S43": [-1.39, 1.09, -3.07], "O127": [2.3, 2.69, 0.22], "S13": [1.77, 1.09, -3.06]}}], "charges_tried_and_not_held_with_the_passivant": {"r²SCAN": {"0": "an electron lay in the stack's own empty states, wholly or in part"}}, "run_times": ["r²SCAN relaxation in our DFT code, 38 runs (209 to 211 atoms): 71 to 868 s each on 16 vCPUs (AMD EPYC, AMD EPYC 9755, AMD EPYC 9R45, Intel Xeon, Intel Xeon 6975P-C).", "search of the defect's forms with the learned potential PET-MAD, 6 runs (209 to 211 atoms): 164 to 371 s each on 16 vCPUs (AMD EPYC, Intel Xeon).", "r²SCAN single point with a search for lower states in our DFT code, 5 runs (209 to 211 atoms): 210 to 346 s each on 16 vCPUs (AMD EPYC, Intel Xeon, Intel Xeon 6975P-C).", "r²SCAN rough single points on the proposed forms in our DFT code, 15 runs (209 to 211 atoms): 22 to 305 s each on 16 vCPUs (AMD EPYC, Intel Xeon).", "relaxations with a learned potential, and not DFT, 10 runs (209 to 211 atoms): 6 to 16 s each on one shared H100.", "HSE06 relaxation in our DFT code, 6 runs (209 to 211 atoms): 478 to 911 s each on 16 vCPUs (AMD EPYC, Intel Xeon).", "HSE06 single point with a search for lower states in our DFT code (210 atoms): 40 s on one H200.", "HSE06 single point with a search for lower states in our DFT code, 5 runs (209 to 211 atoms): 1,114 to 3,158 s each on 16 vCPUs (AMD EPYC, AMD EPYC 9755, Intel Xeon).", "HISS single point with a search for lower states in our DFT code, 4 runs (209 to 210 atoms): 1,714 to 3,257 s each on 16 vCPUs (AMD EPYC, Intel Xeon).", "HISS single point with a search for lower states in our DFT code (210 atoms): 93 s on one H200.", "TASK single point with a search for lower states in our DFT code, 4 runs (209 to 210 atoms): 248 to 455 s each on 16 vCPUs (AMD EPYC).", "r²SCAN single point with a search for lower states in our DFT code (210 atoms): 18 s on one H100."]}